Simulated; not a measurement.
{"formula": "InSb2S4F", "space_group": "C2/m", "property": "Seebeck coefficient against doping and temperature", "of": {"carriers": "electrons"}, "method": {"name": "Boltzmann equation at a constant relaxation time, on HSE06's bands with spin–orbit coupling, as our own script fitted them to its levels and r²SCAN's", "program": "The DFT code and BoltzTraP2 26.3.1", "known_error": "In our only tests with gaps over 1 eV in r²SCAN, on three oxides and TiCoSb, whose gaps reach 2.2 eV, it fell short of all 14 measured coefficients, typically by a third. Our checks add no k-points between the lines that a note describes, so a value can occasionally be off by several times what they show, above all where many bands cross near an edge, as in a supercell."}, "notes": ["Each mass is that of one parabolic band with as many electrons and the same conductivity or Seebeck coefficient.", "The values without an axis are for grains of all orientations side by side. In so low a symmetry the axes are the conductivity's principal ones, which are found anew at each doping and temperature.", "While one sign of carrier conducts, the coefficient depends on how the relaxation time changes with energy, and not on its length. The second set of values has scattering in proportion to the density of states, which in doped crystals missed measurements by more, nearly always falling short, and sometimes had the wrong sign.", "The highest power factor is sought among the dopings of 10¹⁷ to 10²¹ per cm³ that give the coefficient the carriers' own sign, and leave the Fermi level within 0.5 eV of the gap.", "Doping only moves the Fermi level in the static crystal's bands, which is crude at 10²¹ per cm³. Phonon drag and polarons are left out, and whether the crystal can be so doped or so heated isn't calculated.", "The remaining notes are on the crystal's structure and ground state.", "The gap in r²SCAN+rVV10 is typically 20 to 30% too narrow, by our tests."], "values": {"net_doping_per_cm3": [1e+18, 1e+19, 1e+20, 1e+21], "seebeck_coefficient_microvolt_per_K": {"300 K": [-418, -227, -78, -38], "600 K": [-514, -319, -143, -61], "900 K": [-579, -382, -199, -80]}, "seebeck_coefficient_with_scattering_by_density_of_states_microvolt_per_K": {"300 K": [-362, -174, -47, 33], "600 K": [-454, -259, -86, 30], "900 K": [-508, -311, -125, 17]}, "seebeck_coefficient_by_axis_microvolt_per_K": {"best conducting": {"300 K": [-417, -226, -86, -47], "600 K": [-524, -328, -147, -74], "900 K": [-578, -381, -192, -95]}, "second": {"300 K": [-430, -239, -75, -12], "600 K": [-513, -318, -144, -28], "900 K": [-585, -388, -207, -46]}, "third": {"300 K": [-398, -205, -64, -77], "600 K": [-490, -295, -127, -101], "900 K": [-567, -371, -196, -113]}}, "conductivity_over_relaxation_time_1e18_per_ohm_m_s": {"300 K": [0.073, 0.71, 5.8, 30], "600 K": [0.061, 0.6, 5.2, 28], "900 K": [0.049, 0.49, 4.4, 25]}, "conductivity_over_relaxation_time_by_axis_1e18_per_ohm_m_s": {"best conducting": {"300 K": [0.092, 0.89, 7.8, 44], "600 K": [0.076, 0.76, 7.0, 40], "900 K": [0.064, 0.63, 5.8, 36]}, "second": {"300 K": [0.084, 0.83, 7.2, 32], "600 K": [0.075, 0.74, 6.4, 31], "900 K": [0.062, 0.61, 5.5, 27]}, "third": {"300 K": [0.044, 0.41, 2.5, 12], "600 K": [0.03, 0.29, 2.2, 12], "900 K": [0.022, 0.22, 1.9, 12]}}, "undoped_seebeck_coefficient_microvolt_per_K": {"900 K": -608}, "undoped_seebeck_coefficient_with_scattering_by_density_of_states_microvolt_per_K": {"900 K": -976}, "undoped_seebeck_coefficient_by_axis_microvolt_per_K": {"best conducting": {"900 K": -572}, "second": {"900 K": -896}, "third": {"900 K": -160}}, "undoped_conductivity_over_relaxation_time_1e18_per_ohm_m_s": {"900 K": 8.1e-05}, "undoped_conductivity_over_relaxation_time_by_axis_1e18_per_ohm_m_s": {"best conducting": {"900 K": 0.0001}, "second": {"900 K": 9e-05}, "third": {"900 K": 4.9e-05}}, "undoped_carriers_of_each_sign_per_cm3": {"900 K": 1300000000000000.0}, "fermi_level_above_the_conduction_band_bottom_eV": {"300 K": [-0.06, 0.0, 0.12, 0.39], "600 K": [-0.19, -0.06, 0.09, 0.37], "900 K": [-0.34, -0.16, 0.05, 0.34]}, "conductivity_mass_in_electron_masses": {"300 K": [0.39, 0.4, 0.48, 0.95], "600 K": [0.47, 0.47, 0.54, 1.0], "900 K": [0.57, 0.58, 0.64, 1.1]}, "seebeck_mass_in_electron_masses": {"300 K": [0.56, 0.56, 0.59, 1.3], "600 K": [0.59, 0.59, 0.62, 1.0], "900 K": [0.65, 0.65, 0.68, 0.93]}, "highest_power_factor_over_relaxation_time_1e10_W_per_m_K2_s": {"300 K": 4.4, "600 K": 11, "900 K": 19}, "doping_at_that_power_factor_per_cm3": {"300 K": 3e+19, "600 K": 9e+19, "900 K": 3e+20}, "seebeck_coefficient_at_that_power_factor_microvolt_per_K": {"300 K": -141, "600 K": -148, "900 K": -138}, "gap_of_these_bands_eV": 1.85}, "structure": {"cell": {"a": 19.84, "b": 3.77, "c": 10.92, "beta": 116.94}, "sites": [["In", "4i", 0.164, 0, 0.4598], ["Sb", "4i", 0.1982, 0, 0.0963], ["Sb", "4i", 0.4464, 0, 0.2446], ["S", "4i", 0.0355, 0, 0.2483], ["S", "4i", 0.1844, 0, 0.855], ["S", "4i", 0.2921, 0, 0.6605], ["S", "4i", 0.4075, 0, 0.9952], ["F", "4i", 0.3712, 0, 0.4718]], "relaxed_in": "r²SCAN+rVV10", "starting_structure": "a calculated one from the Open Quantum Materials Database"}, "ground_state": {"method": "r²SCAN+rVV10", "program": "dft", "energy_above_hull_meV_per_atom": 52, "magnetic_order": "none"}, "notes_on_the_results": {"notes": ["The bands are r²SCAN's, corrected by a fit to HSE06's own levels at 36 k-points. Near the edges the fit misses a point that is left out of it by about 4 meV, on average.", "The bands have a gap of 1.85 eV, against a gap of 1.44 eV in r²SCAN with spin–orbit coupling.", "Within 0.3 eV of their bottom, the conduction bands have minima at a point near k = (0.65, 0, −0.51) (2 valleys). Here k is in the reciprocal axes of the conventional cell. Valleys with a barrier of under 15 meV between them count as one. Where two bands cross, the interpolation can make the crossing look like a valley.", "The sums count the calculated bands' states within 1.2 eV of the band edges, with BoltzTraP2's limit on the Fermi function's argument (fd._FD_XMAX) set to 60. For the second set, our script finds the mean squared velocity at each energy in bins of 0.005 meV, on up to eight randomly shifted k-meshes.", "BoltzTraP2 interpolated the bands from 586 k-points that symmetry leaves distinct, and misses further points near the edges by about 1 meV. The crystal's lattice planes lie up to 9.7 Å apart, so each k-point near a band edge was put on a line of 12 across the zone, at right angles to those planes. As a check, the sums were repeated with lines of half as many, and with a Fourier series that is smoother from one line to the next, each time with other random shifts. That changes the given tables of Seebeck coefficients and conductivities by 2% or less, with a coefficient's size taken as at least 86 μV/K and at most 500.", "The undoped values hang on the gap, and the coefficient above all on the assumption that electrons and holes have the same relaxation time. At 900 K they hold only for a perfect crystal, since a real one's defects can outnumber so few carriers. At 300 and 600 K so few carriers cross the gap that they aren't given."]}, "run_times": {"this_property": ["r²SCAN single point (16 atoms, 36 k-points): 11 s on 4 vCPUs (AMD EPYC).", "r²SCAN single point (16 atoms, 120 k-points): 10 s on 16 vCPUs (AMD EPYC).", "r²SCAN single point with band energies, 2 runs (16 atoms, 36 k-points): 6 s (bands at 26 k-points) and 15 s (bands at 84 k-points) on 16 vCPUs (AMD EPYC).", "r²SCAN single point with band energies (16 atoms, 36 k-points, bands at 10 k-points): 15 s on 4 vCPUs (AMD EPYC).", "r²SCAN+SOC single point with band energies, 7 runs (16 atoms, 36 k-points): from 13 s (bands at 6 k-points) to 53 s (bands at 84 k-points) on 16 vCPUs, summing to 3.4 min.", "Gaussian-process model of a hybrid's correction to the bands, 3 runs: 2 s each on 4 vCPUs (Intel Xeon), summing to 6 s.", "HSE06+SOC single point with band energies, 3 runs (16 atoms, 15 k-points, light settings): from 48 s (bands at 9 k-points) to 52 s (bands at 12 k-points) on 32 vCPUs (AMD EPYC), summing to 2.5 min.", "r²SCAN+SOC single point with band energies, 4 runs (16 atoms, 36 k-points): from 47 s to 1.9 min (both of those: bands at 84 k-points) on 16 vCPUs (Intel Xeon), summing to 5.0 min.", "BoltzTraP2, band interpolation and Boltzmann transport, 3 runs (16 atoms, 11 bands): from 19 s (427 irreducible k-points) to 20 s (586 irreducible k-points) on 4 vCPUs (AMD EPYC), summing to 58 s.", "BoltzTraP2, band interpolation and search for valleys (16 atoms, 11 bands, 254 irreducible k-points): 6 s on 4 vCPUs (AMD EPYC).", "Together these used 3.8 vCPU-hours."]}}